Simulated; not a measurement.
{"formula": "Ba3Ca2Au3", "space_group": "Cmcm", "property": "electric field gradients and quadrupole couplings", "method": {"name": "r²SCAN", "program": "dft", "known_error": "In our tests on 74 crystals, 83 quadrupole couplings of various elements lay typically 10% from the measured ones, and within 25% four times in five, though small ones can be far off."}, "notes": ["The gradients are for atoms at rest. Vzz is the tensor's principal value of largest size. A coupling is the size of eQVzz/h, for the isotope's tabulated quadrupole moment Q (Stone, IAEA, INDC(NDS)-0833, 2021). A site's number counts its element's sites in the structure's order. The gradients are calculated with harder PAW data than usual, which can change the gradients at elements other than Au by about a tenth.", "Spin–orbit coupling is left out, which can move the gradients at and beside Au. In our tests it moved some heavy elements' by next to nothing, and Bi's in Bi₂Se₃ by over half."], "caution": "Some of these results are doubtful; see the notes after them.", "values": {"sites": {"Ba1": {"Vzz_1e21_V_per_m2": -1.41, "asymmetry": 0.45, "isotope": "137Ba", "quadrupole_coupling_size_MHz": 8.03, "highest_NQR_line_MHz": 4.15}, "Ba2": {"Vzz_1e21_V_per_m2": 5.05, "asymmetry": 0.31, "isotope": "137Ba", "quadrupole_coupling_size_MHz": 28.8, "highest_NQR_line_MHz": 14.6}, "Ca": {"Vzz_1e21_V_per_m2": 1.1, "asymmetry": 0.27, "isotope": "43Ca", "quadrupole_coupling_size_MHz": 1.08, "highest_NQR_line_MHz": 0.231}}}, "structure": {"cell": {"a": 4.648, "b": 14.589, "c": 16.5}, "sites": [["Ba", "4c", 0, 0.1632, 0.25], ["Ba", "8f", 0, 0.4479, 0.118], ["Ca", "8f", 0, 0.2701, 0.579], ["Au", "4c", 0, 0.8306, 0.25], ["Au", "8f", 0, 0.1043, 0.037]], "relaxed_in": "r²SCAN", "starting_structure": "a calculated one from the Alexandria database"}, "ground_state": {"method": "r²SCAN", "program": "dft", "energy_above_hull_meV_per_atom": 34, "magnetic_order": "none"}, "notes_on_the_results": {"notes": ["By Löwdin's projections, Au1's d orbitals hold 9.72 electrons, and dxy + dx²−y² − (dxz + dyz)/2 − dz² is −0.01, with z along the axis of Vzz; Au2's d orbitals hold 9.70 electrons, and dxy + dx²−y² − (dxz + dyz)/2 − dz² is 0.00, with z along the axis of Vzz. These counts move charge from anions to cations, so they compare only between sites with like neighbours, and to about 0.03 electron. A positive imbalance makes Vzz more positive, but uneven p orbitals, which aren't counted, often outweigh it.", "At Ba1, Ba2 and Ca, a coarser mesh of k-points may change the gradient by up to a quarter, or by 0.04 × 10²¹ V/m² where it is small."]}, "run_times": {"this_property": ["r²SCAN single point with electric field gradients, 2 runs (16 atoms, 800 eV cutoff): 56 s (225 k-points) and 85 s (384 k-points) on 16 vCPUs (AMD EPYC).", "r²SCAN single point (16 atoms, 225 k-points): 28 s on 16 vCPUs (AMD EPYC).", "Together these used 45 vCPU-minutes."]}}